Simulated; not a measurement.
{"formula": "K2UO2I4", "space_group": "C2/m", "property": "band gap", "method": {"name": "HSE06, without phonons or spin–orbit coupling, but for the values that name the coupling", "program": "dft", "known_error": "In our three tests on gaps that end in an empty f level, HSE06 without spin–orbit coupling lay 0 to 1.1 eV above the measured optical gap."}, "notes": ["The change that spin–orbit coupling makes to the gap is from HSE06 made self-consistent with it.", "Coordinates of k are in the reciprocal axes of the conventional cell."], "values": {"band_gap_eV": 2.57, "gap_type": "indirect, but nearly direct", "valence_top_at": "zone-boundary point k = (0, 0, 0.5)", "conduction_bottom_at": "zone-boundary point k = (0.5, 0.5, 0)", "least_direct_gap_eV": 2.59, "least_direct_gap_at": "zone-boundary point k = (0, 0, 0.5)", "band_gap_with_spin_orbit_eV": 2.22, "gap_type_with_spin_orbit": "indirect", "least_direct_gap_with_spin_orbit_eV": 2.28}, "structure": {"cell": {"a": 12.244, "b": 8.41, "c": 6.029, "beta": 91.16}, "sites": [["K", "4i", 0.3571, 0, 0.2414], ["U", "2a", 0, 0, 0], ["O", "4i", 0.1054, 0, 0.8051], ["I", "8j", 0.1237, 0.2609, 0.2555]], "relaxed_in": "r²SCAN+rVV10", "starting_structure": "a calculated one from the Alexandria database"}, "ground_state": {"method": "r²SCAN+rVV10", "program": "dft", "energy_above_hull_meV_per_atom": 83, "band_gap_eV": 1.57, "band_gap_with_spin_orbit_eV": 1.26, "magnetic_order": "none"}, "run_times": {"this_property": ["HSE06 single point with band energies, 2 runs (9 atoms): 43 s (12 k-points, bands at 1 k-point) and 2.0 min (36 k-points, bands at 6 k-points) on 16 vCPUs (Intel Xeon).", "HSE06+SOC single point with band energies (9 atoms, 12 k-points, bands at 1 k-point): 3.9 min on 16 vCPUs (Intel Xeon).", "Together these used 1.8 vCPU-hours."]}}